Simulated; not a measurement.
{"molecule": "MoO(OH)2", "what": "How dihydroxooxomolybdenum ionises, takes up an electron and breaks into ions, in the gas", "formula": "H2MoO3", "ligands": {"OH": "hydroxo"}, "about": "Each species is calculated as one molecule in vacuum, in its lowest form found. Molecules are chosen to fill series, and some have never been made.", "series": ["The ions of MO(OH)2, in the gas", "The ions of Mo(O)X2, in the gas", "The ions of MoOₙ(OH)2, in the gas", "The ions of MoO(OH)ₙ, in the gas", "Ions by the loss of O from MO(OH)2, in the gas", "Ions by the loss of O from Mo(O)X2, in the gas", "Ions by the loss of O from MoO(OH)ₙ, in the gas", "Ions by the loss of OH from MO(OH)2, in the gas", "Ions by the loss of X from Mo(O)X2, in the gas", "Ions by the loss of OH from MoOₙ(OH)2, in the gas"], "method": {"program": "PySCF 2.15.1, with density fitting. Our own code converges most of its orbitals, by direct minimisation, moves the atoms, and does some of its sums in a faster order.", "structures": "Relaxed in ωB97X-D3(BJ) and def2-TZVP (def2-SVP on C and H past 12 atoms), with core potentials beyond Kr, and with diffuse s and p functions for an anion. Differences of its forces gave the harmonic vibrations. Hirshfeld's charges and spins rest on spherical, spin-restricted Hartree–Fock atoms in their ground configurations, with fractional fillings.", "search": "A neutral's shapes, conformers and spins were searched with the learned potential OrbMol-v2, and then with DFT. Each ion was relaxed in its likely spins, first in def2-SVP, from the neutral's structure, from forms that the potential proposed and, with up to 8 atoms, from stretched and bent ones. It's the lowest form that any start reached, even if its bonds changed. Other isomers weren't searched for, and may lie lower.", "energies": "Differences of single points on those structures, with all electrons and scalar relativity (X2C), in x2c-TZVPPall with diffuse s, p and d functions (on H, x2c-TZVPall with a diffuse s). Each electronic state is the lowest found in ωB97X-D3(BJ), and the other methods start from it. Open shells are unrestricted, and so is a singlet where that was found to lower it. The main method is ωB97M-V, whose VV10 term is added after convergence, and B2GP-PLYP is a double hybrid. Each species has the spin that is lowest in ωB97M-V, unless all three other functionals put another lower. PBE0, and r²SCAN more so, tend to spread a hole or an extra electron too widely, which makes such ions too stable. An anion counts only if it holds its electron, in ωB97M-V and at its own structure, since the energy of one that doesn't depends on the basis.", "CCSD(T)": "On BHandHLYP's determinant of the same state, in x2c-QZVPPall with diffuse s to f functions (on H, x2c-TZVPPall with diffuse s and p). The empty orbitals are cut to the natural ones with fillings over about 10⁻⁴, and MP2 adds the rest. The valence is correlated, with the outer core of groups 1 to 12 and the filled d shell of groups 13 and 14. It isn't extrapolated to a complete basis.", "shared_terms": "Every method's value includes the same spin–orbit shift, from two-component X2C with Boettger's screening, in a split-valence basis, with 30% exact and 70% non-collinear Slater exchange, whose spin part is scaled where a transition metal's spin would otherwise change. In tests that scaling itself lowered a state by up to 0.14 eV (2% of an ionisation energy), and which states had it isn't recorded. The shift can also miss much of a degenerate level's lowering, which matters most in small radicals of heavy metals. Adiabatic values and thresholds are for 0 K, with the same unscaled zero-point energies. Vertical ones have none. An affinity is positive where the anion lies below the neutral.", "neutrals_whose_search_was_refined_in_PBE0-D3(BJ)_in_dft": ["OH"]}, "checks_against_measurements": ["On 24 measured vertical ionisation energies of transition metals' compounds (d⁰ and d¹⁰ halides and oxides, metallocenes and two carbonyls), ωB97M-V is off by a mean of 0.22 eV (2.3%), which passes the limit of 5% that was set beforehand, as do its trends. It had no case like this one, so this counts as unchecked.", "On 23 measured adiabatic ionisation energies of transition metals' compounds (small oxides, carbonyls, Cp compounds and three monofluorides), ωB97M-V is off by a mean of 0.22 eV (2.9%), which passes the limit of 5% that was set beforehand, as do its trends. It had no case like this one, so this counts as unchecked.", "On 36 measured adiabatic electron affinities of transition metals' compounds (mostly oxides and carbonyls, with only two halides), ωB97M-V is off by a mean of 0.20 eV (9.8%), which passes the limit of 12% that was set beforehand, as do its trends. It had no case like this one, so this counts as unchecked.", "On 14 measured vertical detachment energies (two thirds of them of metal halides' closed-shell anions), ωB97M-V is off by a mean of 0.13 eV (2.7%), but that is too few to judge. It gave no value for 1 more. Its mean signed error is -2.0%, and its largest is 0.22 eV. Its differences between related molecules are 17% off, and 5 of the 5 that are clearly not zero have the right sign. The other methods' mean errors are PBE0-D3(BJ) 11.1% on 14, r²SCAN-D4 15.0% on 14, B2GP-PLYP-D3(BJ) 5.4% on 14, CCSD(T) 1.2% on 14.", "On 16 measured thresholds of dissociative ionisation (of halomethanes, three hydrides and three carbonyls), ωB97M-V is off by a mean of 0.25 eV (2.1%), which passes the limit of 3% that was set beforehand, as do its trends. It had no case like this one, so this counts as unchecked.", "Vertical affinities and the other thresholds have no check of their own."], "check_of_the_search": "120 of these molecules, of up to 25 atoms, were drawn at random and calculated again from other starts, with twice the search. Of 63 main-group ones, 59 kept their ionisation energies and adiabatic affinity within 0.05 eV (about 0.5% of an ionisation energy), and in 1 a value changed by over 0.2 eV or only one search found the ion. Of 57 with a transition metal, 54 kept their ionisation energies and adiabatic affinity within 0.05 eV (about 0.5% of an ionisation energy), and in none a value changed by over 0.2 eV or only one search found the ion.", "check_in_a_second_code": "Psi4 1.11 repeated ωB97M-V's single points for 56 small molecules drawn at random, from its own first guess and with no search for the electronic state. Of 99 adiabatic ionisation energies and affinities, 88 agree within 0.02 eV (about 0.2% of an ionisation energy, or 1% of an affinity), and 9 differ by over 0.1 eV. In 8 of those Psi4's total energies are the higher, as they would be if it stopped in a higher state. The median difference is 0.3 meV. ", "doubts": ["Some of these results are doubtful; see the notes after them."], "ionisation": {"vertical_ionisation_energy": {"eV": {"ωB97M-V": 8.65, "PBE0-D3(BJ)": 8.59, "r²SCAN-D4": 8.3, "B2GP-PLYP-D3(BJ)": 8.34, "CCSD(T)": 8.43}, "agreement": "They agree on its sign, and span 0.35 eV (4% of ωB97M-V's).", "of_which_eV": {"spin–orbit": 0.0}}, "adiabatic_ionisation_energy": {"eV": {"ωB97M-V": 8.0, "PBE0-D3(BJ)": 7.95, "r²SCAN-D4": 7.76, "B2GP-PLYP-D3(BJ)": 7.76, "CCSD(T)": 7.9}, "agreement": "They agree on its sign, and span 0.24 eV (3% of ωB97M-V's).", "of_which_eV": {"zero-point": 0.03, "spin–orbit": 0.0}}, "the_ion's_relaxation_from_the_neutral's_structure_in_ωB97M-V_eV": -0.68, "the_orbital_that_is_emptied_in_ωB97M-V": {"percent_on": {"Mo 4d": 70, "O 2p": 25, "beyond the free atoms' filled and partly filled shells": 4}, "rms_radius_Å": 1.4, "without_that_electron_it_is_a": "doublet"}}, "attachment": {"vertical_electron_affinity": {"eV": {"ωB97M-V": 1.01, "PBE0-D3(BJ)": 0.88, "r²SCAN-D4": 0.84, "B2GP-PLYP-D3(BJ)": 0.98, "CCSD(T)": 1.05}, "agreement": "They agree on its sign, and span 0.21 eV (21% of ωB97M-V's).", "of_which_eV": {"spin–orbit": 0.0}}, "adiabatic_electron_affinity": {"eV": {"ωB97M-V": 1.28, "PBE0-D3(BJ)": 1.14, "r²SCAN-D4": 1.15, "B2GP-PLYP-D3(BJ)": 1.26, "CCSD(T)": 1.37}, "agreement": "They agree on its sign, and span 0.23 eV (18% of ωB97M-V's).", "of_which_eV": {"zero-point": 0.01, "spin–orbit": 0.0}}, "anion's_vertical_detachment_energy": {"eV": {"ωB97M-V": 1.52, "PBE0-D3(BJ)": 1.35, "r²SCAN-D4": 1.32, "B2GP-PLYP-D3(BJ)": 1.46, "CCSD(T)": 1.52}, "agreement": "They agree on its sign, and span 0.20 eV (13% of ωB97M-V's).", "of_which_eV": {"spin–orbit": 0.0}}, "the_ion's_relaxation_from_the_neutral's_structure_in_ωB97M-V_eV": -0.26, "the_extra_electron's_orbital_in_the_relaxed_anion_in_ωB97M-V": {"percent_on": {"Mo 4d": 60, "Mo 5s": 33, "O 2p": 4}, "rms_radius_Å": 1.7, "without_that_electron_it_is_a": "triplet"}}, "breaking": {"a_threshold_is": "The least energy that an electron has to bring, for two parts at rest in their lowest forms. An ion can appear later than that, since no barrier or rate of breaking is calculated, and attachment happens only at the molecule's resonances, which aren't calculated either. A negative threshold means that the step gives out energy. To break a bond into neutrals or an ion pair, an electron usually has to excite the molecule first, which can take several eV more than the energy given. Only the breaks that are listed were calculated, and another, such as one within a ligand or the loss of H2 or HX, may need less.", "breaks": [{"parts": [{"species": "Mo(OH)2", "name": "dihydroxomolybdenum", "spins": {"Mo(OH)2": "quintet", "Mo(OH)2⁺": "quartet", "Mo(OH)2⁻": "quartet"}, "in_ωB97M-V_eV": {"adiabatic ionisation energy": 7.06, "adiabatic electron affinity": 0.84}}, {"species": "O", "name": "oxygen atom", "spins": {"O": "triplet", "O⁺": "quartet", "O⁻": "doublet"}, "in_ωB97M-V_eV": {"adiabatic ionisation energy": 13.79, "adiabatic electron affinity": 1.47}}], "thresholds": [{"bond dissociation energy at 0 K": "MoO(OH)2 → Mo(OH)2 + O", "eV": {"ωB97M-V": 6.63, "PBE0-D3(BJ)": 6.51, "r²SCAN-D4": 6.83, "B2GP-PLYP-D3(BJ)": 6.9, "CCSD(T)": 6.81}, "agreement": "They agree on its sign, and span 0.39 eV (6% of ωB97M-V's).", "of_which_eV": {"zero-point": -0.07, "spin–orbit": 0.0}}, {"dissociative ionisation": "e⁻ + MoO(OH)2 → Mo(OH)2⁺ + O + 2 e⁻", "eV": {"ωB97M-V": 13.69, "PBE0-D3(BJ)": 13.6, "r²SCAN-D4": 13.85, "B2GP-PLYP-D3(BJ)": 13.86, "CCSD(T)": 13.83}, "agreement": "They agree on its sign, and span 0.26 eV (2% of ωB97M-V's).", "of_which_eV": {"zero-point": -0.04, "spin–orbit": 0.0}, "dissociation_energy_of_MoO(OH)2⁺_into_these_in_ωB97M-V_eV": 5.69}, {"dissociative ionisation": "e⁻ + MoO(OH)2 → Mo(OH)2 + O⁺ + 2 e⁻", "eV": {"ωB97M-V": 20.42, "PBE0-D3(BJ)": 20.34, "r²SCAN-D4": 20.52, "B2GP-PLYP-D3(BJ)": 20.55, "CCSD(T)": 20.31}, "agreement": "They agree on its sign, and span 0.24 eV (1% of ωB97M-V's).", "of_which_eV": {"zero-point": -0.07, "spin–orbit": 0.0}, "dissociation_energy_of_MoO(OH)2⁺_into_these_in_ωB97M-V_eV": 12.41}, {"dissociative attachment": "e⁻ + MoO(OH)2 → Mo(OH)2⁻ + O", "eV": {"ωB97M-V": 5.79, "PBE0-D3(BJ)": 5.93, "r²SCAN-D4": 6.31, "B2GP-PLYP-D3(BJ)": 6.18, "CCSD(T)": 5.94}, "agreement": "They agree on its sign, and span 0.52 eV (9% of ωB97M-V's).", "of_which_eV": {"zero-point": -0.09, "spin–orbit": 0.0}, "dissociation_energy_of_MoO(OH)2⁻_into_these_in_ωB97M-V_eV": 7.07}, {"dissociative attachment": "e⁻ + MoO(OH)2 → Mo(OH)2 + O⁻", "eV": {"ωB97M-V": 5.16, "PBE0-D3(BJ)": 5.15, "r²SCAN-D4": 5.34, "B2GP-PLYP-D3(BJ)": 5.53, "CCSD(T)": 5.42}, "agreement": "They agree on its sign, and span 0.38 eV (7% of ωB97M-V's).", "of_which_eV": {"zero-point": -0.07, "spin–orbit": 0.0}, "dissociation_energy_of_MoO(OH)2⁻_into_these_in_ωB97M-V_eV": 6.44}, {"ion pair": "e⁻ + MoO(OH)2 → Mo(OH)2⁺ + O⁻ + e⁻", "eV": {"ωB97M-V": 12.22, "PBE0-D3(BJ)": 12.23, "r²SCAN-D4": 12.36, "B2GP-PLYP-D3(BJ)": 12.49, "CCSD(T)": 12.44}, "agreement": "They agree on its sign, and span 0.27 eV (2% of ωB97M-V's).", "of_which_eV": {"zero-point": -0.04, "spin–orbit": 0.0}}]}, {"parts": [{"species": "MoO(OH)", "name": "hydroxooxomolybdenum", "spins": {"MoO(OH)": "quartet", "MoO(OH)⁺": "triplet", "MoO(OH)⁻": "triplet"}, "in_ωB97M-V_eV": {"adiabatic ionisation energy": 7.86, "adiabatic electron affinity": 1.07}}, {"species": "OH", "name": "hydroxyl radical", "spins": {"OH": "doublet", "OH⁺": "triplet", "OH⁻": "singlet"}, "in_ωB97M-V_eV": {"adiabatic ionisation energy": 12.98, "adiabatic electron affinity": 1.7}}], "thresholds": [{"bond dissociation energy at 0 K": "MoO(OH)2 → MoO(OH) + OH", "eV": {"ωB97M-V": 4.39, "PBE0-D3(BJ)": 4.28, "r²SCAN-D4": 4.34, "B2GP-PLYP-D3(BJ)": 4.39, "CCSD(T)": 4.36}, "agreement": "They agree on its sign, and span 0.11 eV (3% of ωB97M-V's).", "of_which_eV": {"zero-point": -0.11, "spin–orbit": 0.0}}, {"dissociative ionisation": "e⁻ + MoO(OH)2 → MoO(OH)⁺ + OH + 2 e⁻", "eV": {"ωB97M-V": 12.25, "PBE0-D3(BJ)": 12.26, "r²SCAN-D4": 12.41, "B2GP-PLYP-D3(BJ)": 12.25, "CCSD(T)": 12.36}, "agreement": "They agree on its sign, and span 0.16 eV (1% of ωB97M-V's).", "of_which_eV": {"zero-point": -0.1, "spin–orbit": 0.0}, "dissociation_energy_of_MoO(OH)2⁺_into_these_in_ωB97M-V_eV": 4.25}, {"dissociative ionisation": "e⁻ + MoO(OH)2 → MoO(OH) + OH⁺ + 2 e⁻", "eV": {"ωB97M-V": 17.37, "PBE0-D3(BJ)": 17.23, "r²SCAN-D4": 17.34, "B2GP-PLYP-D3(BJ)": 17.32, "CCSD(T)": 17.29}, "agreement": "They agree on its sign, and span 0.14 eV (1% of ωB97M-V's).", "of_which_eV": {"zero-point": -0.15, "spin–orbit": 0.0}, "dissociation_energy_of_MoO(OH)2⁺_into_these_in_ωB97M-V_eV": 9.37}, {"dissociative attachment": "e⁻ + MoO(OH)2 → MoO(OH)⁻ + OH", "eV": {"ωB97M-V": 3.33, "PBE0-D3(BJ)": 3.45, "r²SCAN-D4": 3.57, "B2GP-PLYP-D3(BJ)": 3.42, "CCSD(T)": 3.3}, "agreement": "They agree on its sign, and span 0.27 eV (8% of ωB97M-V's).", "of_which_eV": {"zero-point": -0.13, "spin–orbit": 0.0}, "dissociation_energy_of_MoO(OH)2⁻_into_these_in_ωB97M-V_eV": 4.61}, {"dissociative attachment": "e⁻ + MoO(OH)2 → MoO(OH) + OH⁻", "eV": {"ωB97M-V": 2.69, "PBE0-D3(BJ)": 2.7, "r²SCAN-D4": 2.73, "B2GP-PLYP-D3(BJ)": 2.66, "CCSD(T)": 2.58}, "agreement": "They agree on its sign, and span 0.15 eV (6% of ωB97M-V's).", "of_which_eV": {"zero-point": -0.1, "spin–orbit": 0.0}, "dissociation_energy_of_MoO(OH)2⁻_into_these_in_ωB97M-V_eV": 3.97}, {"ion pair": "e⁻ + MoO(OH)2 → MoO(OH)⁺ + OH⁻ + e⁻", "eV": {"ωB97M-V": 10.55, "PBE0-D3(BJ)": 10.68, "r²SCAN-D4": 10.8, "B2GP-PLYP-D3(BJ)": 10.52, "CCSD(T)": 10.58}, "agreement": "They agree on its sign, and span 0.28 eV (3% of ωB97M-V's).", "of_which_eV": {"zero-point": -0.1, "spin–orbit": 0.0}}]}], "notes": ["In ωB97M-V the lowest dissociative ionisation here is e⁻ + MoO(OH)2 → MoO(OH)⁺ + OH + 2 e⁻, at 12.25 eV. It's the lowest in the other methods too.", "In ωB97M-V the lowest dissociative attachment here is e⁻ + MoO(OH)2 → MoO(OH) + OH⁻, at 2.69 eV. It's the lowest in the other methods too."]}, "structures": [{"species": "MoO(OH)2", "spin": "triplet", "⟨S²⟩_in_ωB97M-V": 2.01, "spins_relaxed": ["singlet", "triplet"], "electronic_energies_of_other_low_spins_over_this_one_eV": {"singlet": {"ωB97M-V": 0.08, "PBE0-D3(BJ)": 0.18, "r²SCAN-D4": 0.1, "B2GP-PLYP-D3(BJ)": 0.12, "note": "This is a mixture of spins (⟨S²⟩ is 0.47 in ωB97M-V), so the pure singlet's gap may differ much."}}, "starts_relaxed": {"by the learned potential": 66, "by DFT": 11}, "in_ωB97X-D3(BJ)": {"parts": [{"part": "Mo", "count": 1, "Hirshfeld_charge_e": 0.81, "Hirshfeld_spin": 1.83}, {"part": "O", "count": 1, "distances_Å": {"Mo–O": 1.662}, "Hirshfeld_charge_e": -0.37, "Hirshfeld_spin": -0.02}, {"part": "OH", "count": 2, "distances_Å": {"Mo–O": 1.904}, "Hirshfeld_charge_e": -0.22, "Hirshfeld_spin": 0.09}], "angles_degrees": {"O–Mo–O": [113, 122, 125]}, "zero_point_energy_eV": 0.765, "harmonic_wavenumbers_cm⁻¹": "78 146 177 229 256 532 590 689 706 1073 3920 3939", "atoms_Å": "Mo 0.000 0.000 0.000; O -0.581 -1.549 0.154; O 1.172 0.597 -1.377; H 1.309 0.272 -2.268; O -0.639 1.425 1.094; H -1.549 1.674 1.263"}}, {"species": "MoO(OH)2⁺", "spin": "doublet", "⟨S²⟩_in_ωB97M-V": 0.75, "spins_relaxed": ["doublet", "quartet"], "starts_relaxed": {"by the learned potential": 30, "by DFT": 9}, "in_ωB97X-D3(BJ)": {"parts": [{"part": "Mo", "count": 1, "Hirshfeld_charge_e": 1.2, "Hirshfeld_spin": 0.93}, {"part": "O", "count": 1, "distances_Å": {"Mo–O": 1.629}, "Hirshfeld_charge_e": -0.2, "Hirshfeld_spin": 0.01}, {"part": "OH", "count": 2, "distances_Å": {"Mo–O": 1.798}, "Hirshfeld_charge_e": 0.0, "Hirshfeld_spin": 0.03}], "angles_degrees": {"O–Mo–O": [114, 118]}, "zero_point_energy_eV": 0.799, "harmonic_wavenumbers_cm⁻¹": "145 203 269 294 307 547 626 840 876 1150 3810 3822", "atoms_Å": "Mo 0.000 0.000 0.000; O 0.159 -1.268 -1.011; O -1.253 -0.245 1.266; H -2.066 -0.692 1.539; O 0.080 1.595 -0.826; H -0.031 2.102 -1.643"}}, {"species": "MoO(OH)2⁻", "spin": "doublet", "⟨S²⟩_in_ωB97M-V": 0.76, "spins_relaxed": ["doublet", "quartet"], "starts_relaxed": {"by the learned potential": 52, "by DFT": 14}, "in_ωB97X-D3(BJ)": {"parts": [{"part": "Mo", "count": 1, "Hirshfeld_charge_e": 0.23, "Hirshfeld_spin": 0.95}, {"part": "O", "count": 1, "distances_Å": {"Mo–O": 1.69}, "Hirshfeld_charge_e": -0.5, "Hirshfeld_spin": -0.03}, {"part": "OH", "count": 2, "distances_Å": {"Mo–O": 1.961}, "Hirshfeld_charge_e": -0.37, "Hirshfeld_spin": 0.04}], "angles_degrees": {"O–Mo–O": [118, 121]}, "zero_point_energy_eV": 0.755, "harmonic_wavenumbers_cm⁻¹": "162 175 218 286 329 559 561 610 620 1004 3823 3830", "atoms_Å": "Mo 0.000 0.000 0.000; O -0.273 -1.655 0.203; O 1.259 0.662 -1.350; H 0.817 0.787 -2.197; O -0.852 1.317 1.177; H -1.714 1.575 0.832"}}], "notes_on_the_results": {"doubts": ["CCSD(T) is unsure, since its triples move it by 0.74 eV for e⁻ + MoO(OH)2 → Mo(OH)2 + O⁺ + 2 e⁻ (and over 0.6 eV for 1 more threshold).", "The singlet of MoO(OH)2 lies too close to its triplet to be sure of its spin.", "In the reference determinant of B2GP-PLYP-D3(BJ), Mo(OH)2⁻ is a mixture of spins (⟨S²⟩ is 4.06, against 3.75 for a pure quartet), which makes B2GP-PLYP-D3(BJ) less sure."]}, "run_times": ["search over shapes, conformers and spins, with the learned potential OrbMol-v2, 3 runs (4 to 6 atoms): 25 to 41 s each on 4 vCPUs (AMD EPYC).", "ωB97X-D3(BJ) relaxations of a neutral species, with its vibrations, and its single points in four functionals and with spin–orbit coupling, and its ions at that structure, its Hartree–Fock orbitals and its dipole in small fields, in PySCF, 5 runs (1 to 6 atoms): 21 to 809 s each on 4 vCPUs (AMD EPYC, Intel Xeon).", "CCSD(T) in a quadruple-zeta basis, in PySCF, 6 runs (6 atoms): 360 to 620 s each on 16 vCPUs (AMD EPYC, Intel Xeon).", "search over the ions' shapes, conformers and spins, with the learned potential OrbMol-v2, 3 runs (4 to 6 atoms): 36 to 52 s each on 4 vCPUs (AMD EPYC).", "ωB97X-D3(BJ) relaxations of a cation, with its vibrations, and its single points in four functionals and with spin–orbit coupling, in PySCF, 5 runs (1 to 6 atoms): 7 to 587 s each on 4 vCPUs (AMD EPYC, Intel Xeon).", "ωB97X-D3(BJ) relaxations of an anion, with its vibrations, and its single points in four functionals and with spin–orbit coupling, in PySCF, 5 runs (1 to 6 atoms): 10 to 1,275 s each on 4 vCPUs (AMD EPYC).", "CCSD(T) in a quadruple-zeta basis, in PySCF, 12 runs (4 to 5 atoms): 125 to 569 s each on 8 vCPUs (AMD EPYC, Intel Xeon).", "CCSD(T) in a quadruple-zeta basis, in PySCF, 6 runs (1 to 2 atoms): 5 to 10 s each on 4 vCPUs (AMD EPYC)."]}